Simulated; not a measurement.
{"formula": "Tm6UO12", "space_group": "R-3", "property": "relaxed structure and formation energy", "method": {"name": "r²SCAN", "program": "Our DFT code, and our DFT code for spin–orbit coupling", "known_error": "On compounds of Pa to Cm in our tests, with or without rVV10, it missed over 50 measured formation enthalpies by 0.07 to 0.08 eV per atom and 147 volumes by 2.2% on average."}, "notes": ["A learned potential took the relaxation's first steps, and DFT finished it. No distortion of lower symmetry was looked for, except any that an order of spins or orbitals brings, so the crystal may be unstable against one.", "The values with spin–orbit coupling rest on a further run, with no atom moved. All the others leave it out. With Pa to Cm we haven't tested the coupling's effect on the formation energy against measurement, and it can differ much between functionals and between programs.", "The hull is built from a list of measured and predicted phases of these elements, in the same method. Most of those were relaxed by a learned potential and then loosely by DFT, which in a few left the potential's cell as it was.", "A label such as O1 counts that element's sites, in the structure's order.", "Our list of phases has no other structure of this formula, so none was compared.", "Tm is calculated as trivalent, with its 4f electrons held in the core, so their moment and levels are left out. Its PAW file is pslibrary's, regenerated with an added f projector that was set by agreement with VASP.", "Uranium has no stable isotope, so this crystal is radioactive.", "Where empty 5f levels set the gap, that in r²SCAN can be far narrower than a hybrid functional's, and we haven't tested it against measurement.", "With spin–orbit coupling a gap in r²SCAN is usually too narrow, so it needn't be nearer the real one than the gap without."], "structure": {"cell": {"a": 9.787, "c": 9.18}, "sites": [["Tm", "18f", 0.0356, 0.2499, 0.6403], ["U", "3a", 0, 0, 0], ["O", "18f", 0.029, 0.2187, 0.3964], ["O", "18f", 0.0331, 0.1976, 0.8851]], "relaxed_in": "r²SCAN", "before_relaxation": {"source": "a calculated one from the Open Quantum Materials Database", "space_group": "R-3", "cell": {"a": 9.804, "c": 9.2}, "sites": [["Tm", "18f", 0.0354, 0.2498, 0.6401], ["U", "3a", 0, 0, 0], ["O", "18f", 0.0291, 0.218, 0.3957], ["O", "18f", 0.0333, 0.1988, 0.8842]]}}, "values": {"formation_energy_eV_per_atom": -3.923, "energy_above_hull_meV_per_atom": 0, "band_gap_eV": 2.13, "gap_is_direct": false, "least_direct_gap_eV": 2.16, "density_g_per_cm3": 9.44, "volume_Å3_per_atom": 13.36, "magnetic_order_without_4f_moments": "none", "formation_energy_with_spin_orbit_eV_per_atom": -3.939, "band_gap_with_spin_orbit_eV": 2.01, "least_direct_gap_with_spin_orbit_eV": 2.05, "dimensions_of_bonding": 3, "is_polar": false, "nearest_neighbours_Å": {"U–O": 2.08, "Tm–O": 2.17}, "neighbours": {"Tm": "7 O (6 at 2.17 to 2.30 and 1 at 2.73 Å)", "U": "6 O at 2.08 Å [UO₆ octahedron, angles 83 to 97°]", "O1": "4 Tm at 2.17 to 2.26 Å", "O2": "1 U at 2.08 Å and 3 Tm (2 at 2.30 and 1 at 2.73 Å)"}, "shortest_distances_of_other_pairs_Å": {"Tm–Tm": 3.45, "Tm–U": 3.65}, "lowest_mixture_of_other_formulas": [{"formula": "Tm2O3", "space_group": "Ia-3", "share_of_atoms": 0.526, "formation_energy_eV_per_atom": -4.005, "structure_is_from": "the Materials Project"}, {"formula": "Tm2UO6", "space_group": "Immm", "share_of_atoms": 0.474, "formation_energy_eV_per_atom": -3.8, "structure_is_by_analogy": true}], "energy_above_that_mixture_meV_per_atom": -15}, "notes_on_the_results": {"notes": ["Through its 7 O, Tm shares edges with 8 Tm and 1 U, and corners with 2 Tm and 1 U. Through its 6 O, U shares edges with 6 Tm, and corners with 6 Tm.", "The formation energy is relative to hcp Tm (with weak ferromagnetic 5d moments in r²SCAN; another order or stacking of that metal may lie slightly lower), α-U and O₂ molecules.", "The relaxed crystal is itself among the listed phases, one built by analogy with a form of Lu₆UO₁₂.", "Formation energies here have false steps from one lanthanide to the next. In our tests against measurement, and relative to La₂O₃, the sesquioxides in plain r²SCAN are bound too weakly by 0.4 eV for each Pr, 0.25 for Nd and 0.1 for Sm, and too strongly for Tb to Tm. The steps are smaller in alloys. The energy above the hull mostly cancels these steps. These calculations overstate the lanthanides' contraction. In our r²SCAN tests against measured cells, insulators' volumes were typically 2% too large with Pr or Nd and 1 to 2% too small with Dy to Tm, against 0.5% too large with Y, La or Lu. Tm's empty 4f level may really lie below the conduction band, and narrow the gap.", "No moments survive from a start with parallel spins.", "The band gap is indirect, from a point near k = (0.55, 0.27, 0.08) to the zone-boundary point k = (0, 1, 0.5). The least direct gap lies at a point near k = (0.55, 0.27, 0.08). Here k is in the reciprocal axes of the conventional cell.", "The earlier builds can't add it with PAW files that hold 4f electrons in the core. The two runs' gaps are 2.01 eV with the coupling and 2.13 eV without it, and the gap that is given adds that change to the ground state's own."]}, "run_times": {"relaxation_and_ground_state": ["The learned potential PET-OMat, first guess at the structure, which DFT may not use (19 atoms): 10 s on 4 vCPUs (AMD EPYC).", "Our DFT code, r²SCAN single point, 2 runs (19 atoms): 19 s (160 k-points) and 40 s (54 k-points, spin-polarised) on 4 vCPUs (AMD EPYC).", "Our DFT code, r²SCAN relaxation (19 atoms, 54 k-points, 9 steps): 26 s on 16 vCPUs (AMD EPYC).", "Our DFT code, r²SCAN single point with band energies (19 atoms, 54 k-points, bands at 63 k-points): 9 s on 16 vCPUs (AMD EPYC).", "Our DFT code, r²SCAN single point with band energies (19 atoms, 54 k-points, bands at 19 k-points): 14 s on 4 vCPUs (AMD EPYC).", "Our DFT code, r²SCAN single point with band energies (19 atoms, 3×3×3 k-mesh, bands at 11 k-points): 49 s on 4 vCPUs (Intel Xeon).", "Our DFT code, r²SCAN+SOC single point with band energies (19 atoms, 3×3×3 k-mesh, bands at 11 k-points, with a search for the band edges over many further k-points): 80 s on 4 vCPUs (Intel Xeon).", "Together these used 23 vCPU-minutes."]}}